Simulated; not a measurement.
{"series": "The hops that limit the travel of guests with a vacancy of Zn in zinc-blende ZnSe, at the charge 0", "what_changes": "the guest", "about": "These values are gathered from the members' own records, and the series may have further members that aren't given here. A pair of members is compared in the methods that have both. The methods disagree on it if two put it in opposite orders, each by more than any stated margin, and it's otherwise too close to tell if one is within that margin. Signs are counted likewise. A percentage is null where the mean size is within the margin. Agreement between methods doesn't show that they're right.", "quantities": [{"quantity": "the migration volume, in Å³", "methods_and_checks": ["Plane-wave PAW DFT, from supercells' stresses, with each method on its own lattice. This kind missed its check against measurements. The main methods missed five measured migration volumes, all small, by 93% of their mean size on average. Only one was in a host with a gap, germanium, where r²SCAN has the right sign but over twice the size. No saddle's anisotropy was checked. A migration volume can depend on the supercell's size, mostly in oxides and Ge. In r²SCAN a larger supercell changed 13 of 77 migration volumes by over 10% and 0.5 Å³, with a median of 19% among those. Ten of them were among the 32 in oxides, and two among the five in Ge."], "members": [{"member": "Si on a site of Zn paired with a vacancy of Zn", "note": "The atom that moves most is Si.", "r²SCAN": -6.2, "HSE06": -6.8, "PBEsol": -3.3}, {"member": "Sn on a site of Zn paired with a vacancy of Zn", "note": "The atom that moves most is Zn.", "r²SCAN": -3.2, "HSE06": -3.8, "PBEsol": -2.7}, {"member": "Ti on a site of Zn paired with a vacancy of Zn", "note": "The atom that moves most is Zn.", "r²SCAN": 4.3, "HSE06": 4.8, "PBEsol": 1.7}], "agreement": {"margin": 0.7, "all methods": {"on_each_member's_sign": {"agree": 3, "disagree": 0}, "on_each_pair's_order": {"agree": 2, "disagree": 0, "too_close_to_tell": 1}}, "HSE06 against r²SCAN": {"on_each_member's_sign": {"agree": 3, "disagree": 0}, "on_each_pair's_order": {"agree": 3, "disagree": 0}, "mean_difference": -0.233, "mean_absolute_difference_as_percent_of_the_mean_size": 12.4, "mean_absolute_difference_in_changes_between_members_as_percent_of_their_mean_size": 10.5}, "PBEsol against r²SCAN": {"on_each_member's_sign": {"agree": 3, "disagree": 0}, "on_each_pair's_order": {"agree": 2, "disagree": 0, "too_close_to_tell": 1}, "mean_difference": 0.267, "mean_absolute_difference_as_percent_of_the_mean_size": 43.8, "mean_absolute_difference_in_changes_between_members_as_percent_of_their_mean_size": 52.4}}}]}